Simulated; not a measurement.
{"formula": "Ti6IrBi", "space_group": "Pm-3", "property": "Mössbauer parameters", "of": {"nucleus": "193Ir"}, "method": {"name": "r²SCAN", "program": "dft", "known_error": "These runs use the DFT code's usual PAW data, as the ground state did."}, "notes": ["The hyperfine field rests on the calculated magnetic order, leaves out its orbital and dipolar parts, which can be as large, and isn't given as a value. It has hardly been tested at this nucleus, and may be several times off.", "Spin–orbit coupling is left out, which can move the gradients at and beside Ir and Bi. In our tests it moved some heavy elements' by next to nothing, and Bi's in Bi₂Se₃ by over half.", "The gradients are those of the magnetic state, whose order, uneven filling of the orbitals or slight distortion can give a site a gradient or an asymmetry that the structure's symmetry forbids.", "Where the asymmetry is near 1, the signs and Vzz's axis say little."], "caution": "The crystal's structure or ground state is in some doubt; see the notes after the results.", "values": {"sites": {"Ir": {"isomer_shift_mm_per_s": 1.58, "quadrupole_splitting_mm_per_s": -0.1, "Vzz_1e21_V_per_m2": -0.58, "asymmetry": 0.82, "Vzz_axis": "along ⟨100⟩", "contact_hyperfine_field_T": null}}}, "structure": {"cell": {"a": 5.136}, "sites": [["Ti", "6f", 0.2341, 0, 0.5], ["Ir", "1a", 0, 0, 0], ["Bi", "1b", 0.5, 0.5, 0.5]], "relaxed_in": "r²SCAN", "starting_structure": "a calculated one from the Open Quantum Materials Database"}, "ground_state": {"method": "r²SCAN", "program": "dft", "energy_above_hull_meV_per_atom": 28, "magnetic_order": "antiferromagnetic", "kind_of_order_is_decided_in_this_method": false}, "notes_on_the_results": {"notes": ["The parameters are for atoms at rest. Velocities are for the γ ray of 73 keV. The splitting has the sign of eQVzz, for the ground level's tabulated quadrupole moment Q of +751 mb (Stone, IAEA, INDC(NDS)-0833, 2021).", "At Ir, a coarser mesh of k-points changes the quadrupole splitting by 0.01 mm/s.", "At Ir the calculation gives a contact hyperfine field of zero.", "By Löwdin's projections in the DFT code, Ir's d orbitals hold 7.96 electrons, and dxy + dx²−y² − (dxz + dyz)/2 − dz² is 0.00, with z along the axis of Vzz. These counts move charge from anions to cations, so they compare only between sites with like neighbours, and to about 0.03 electron. A positive imbalance makes Vzz more positive, but uneven p orbitals, which aren't counted, often outweigh it.", "The isomer shift is against Ir metal, from the density at the nucleus by a straight line that is fitted to the measured shifts of 7 sites. So few sites make the known error itself unsure, and five of them are complex ions, which we calculated in salts of our own choice.", "The structure's symmetry would allow no gradient at Ir, but the magnetic order, or a distortion too slight to be shown, breaks that symmetry.", "The remaining notes are on the crystal's structure and ground state.", "The magnetic order is undecided, since the lowest states are too close to rank with confidence. Only some starts reach its moments, and DFT often gives such a metal moments that the real one lacks, so this one's may not be real."]}, "run_times": {"this_property": ["r²SCAN single point with electric field gradients (16 atoms, 700 k-points, spin-polarised): 2.4 min on 16 vCPUs (Intel Xeon).", "r²SCAN single point with electric field gradients on a coarser k-mesh as a check (16 atoms, 320 k-points, spin-polarised): 2.0 min on 16 vCPUs (Intel Xeon).", "r²SCAN single point (16 atoms, 432 k-points, spin-polarised): 71 s on 16 vCPUs (AMD EPYC).", "Together these used 90 vCPU-minutes."]}}